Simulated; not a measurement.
{"material": "KTa₀.₅Sb₀.₅O₃/KNbO₃ on SrTiO₃(001)", "family": "junctions of perovskite oxides", "design": {"substrate": "SrTiO3", "face": "001", "first": "KTa0.5Sb0.5O3", "second": "KNbO3"}, "junction": "KTa₀.₅Sb₀.₅O₃/KNbO₃ on SrTiO₃(001)", "structure": "perovskite", "substrate": "SrTiO₃", "face": "(001)", "method": {"program": "dft", "version": "0.2.0 for most permittivities and relaxations of superlattices", "settings": "PAW at 520 eV. Each layer is relaxed in r²SCAN as a strained bulk crystal. Its band edges are those of a dielectric-dependent hybrid, which is PBE0 with its share of exact exchange set once to the inverse of the layer's electronic permittivity in r²SCAN. r²SCAN adds the shifts from a finer k-mesh and from spin–orbit coupling. The potentials at the atoms of an r²SCAN superlattice line up the two layers, whose middles are held while the interfaces relax, and the barriers are the mean of its two interfaces'."}, "check_against_measurements": {"summary": "The barrier for holes was compared with five measured junctions (Schafranek et al., 2011; Treske et al., 2015; Baniecki et al., 2017; Kim et al., 2019; Hoffmann et al., 2026), which are too few for a verdict. Two of the five are photoemission values that their authors think 0.3 and 0.4 eV too small, and two more junctions were left out since laboratories disagree. Its mean error was 0.58 eV in a value, more than the measured values' mean size of 0.34 eV, and 0.43 eV in a change between two junctions, which beats predicting no change (0.73 eV) only through one of the five. Two barriers calculated as 1.1 eV were measured as 0.16 and 0.30 eV, and one calculated as −0.54 eV as 0.15 eV. HSE06, which hadn't been chosen beforehand, did better on the same five, with 0.37 eV in a value and 0.16 eV in a change. The barrier for electrons did worse than predicting no change, with a mean error of 1.2 eV on six junctions, whose values were derived from valence offsets and gaps, or from tunnelling fits that their authors call underestimates (Kim et al., 2017 and 2019; Cho et al., 2021). Alloys and the gaps are unchecked.", "properties": {"barrier for holes": {"bar": "missed, with too few cases, an error in a change of 0.43 eV, against a bar of 0.35 and 0.73 for predicting no change, and an error in a value of 0.58 eV, against a bar of 0.17", "least_change_taken_as_resolved": "0.75 eV"}}, "failed": {"barrier for electrons": "an error in a change of 0.83 eV, against a bar of 0.13 and 0.27 for predicting no change"}}, "warnings": "An alloy is one small ordered cell, the interfaces are undoped, and the atoms don't vibrate. Whether a layer could be grown, or would relax its strain, separate or take another structure, is untested. Each bulk layer keeps a centre of inversion, so a ferroelectric is calculated unpolarised. The superlattice's free planes can polarise. In five junctions with a titanate, barring their moves in the plane changed the r²SCAN line-up by up to 0.05 eV. Relaxed in the DFT code's r²SCAN, eleven alloys' lattice constants lay from 0.1% below to 0.8% above the interpolated ones, so an alloy's strains can be out by that much. Two B cations in equal amounts are in rock-salt order, whose gap may be far from a random alloy's. The layers share an AO plane at one interface and a BO₂ plane at the other, and the barriers are the mean of the two. Those planes leave no charge even where the cations' valences differ, so any electron gas is left out.", "definitions": "The barrier for electrons is the second layer's conduction edge less the first's, and that for holes is the first's valence edge less the second's. Of the four methods, the last is the result, and the only one that the check against measurements speaks of. The substrate only sets the lattice in the plane. Strain is positive under tension, against a lattice that in an alloy is interpolated linearly between calculated ones.", "barriers_from_the_first_layer_into_the_second_eV": {"r²SCAN": {"electrons": -1.627, "holes": -0.086}, "HSE06": {"electrons": -1.742, "holes": -0.171}, "dielectric-dependent hybrid": {"electrons": -1.914, "holes": -0.557}, "that hybrid with spin–orbit coupling": {"electrons": -1.94, "holes": -0.56}}, "calculated_alignment": "straddling (type I)", "layers": [{"material": "KTa₀.₅Sb₀.₅O₃", "is_an_ordered_model_of_an_alloy": true, "strains_along_the_cell_vectors_in_the_plane_percent": [-1.8, -1.8], "principal_strains_in_the_plane_percent": [-1.8, -1.8], "strain_along_the_growth_percent": 0.59, "mean_bonds_A": {"Ta–O": 1.97, "Sb–O": 1.967}, "mean_B_O_B_angles_degrees": {"in the plane": 179.9, "across the plane": 180.0}, "electronic_permittivity_r2scan": 4.12, "share_of_exact_exchange": 0.243, "orbitals_of_the_edges_r2scan": {"valence": {"O 2p": 1.0}, "conduction": {"O 2s": 0.214, "O 2p": 0.133, "Ta 6s": 0.01, "Ta 5d": 0.263, "Sb 5s": 0.378}}, "gap_eV": {"r²SCAN": 3.715, "HSE06": 4.808, "dielectric-dependent hybrid": 5.498, "that hybrid with spin–orbit coupling": 5.484}, "structure_before_relaxing_A": {"symbols": ["O", "O", "O", "O", "O", "O", "O", "O", "O", "O", "O", "O", "Ta", "Sb", "Sb", "Ta", "K", "K", "K", "K"], "cell": [[5.524, 0.0, 0.0], [0.0, 5.524, 0.0], [0.0, 0.0, 8.040941]], "positions": [[1.2429, 1.5191, -0.201048], [4.0049, 1.2429, 0.201048], [1.5191, 4.2811, -0.201048], [4.2811, 4.0049, 0.201048], [0.276167, 0.0, 2.010235], [2.485833, 2.762, 2.010235], [1.2429, 1.5191, 4.221518], [4.0049, 1.2429, 3.819423], [1.5191, 4.2811, 4.221518], [4.2811, 4.0049, 3.819423], [-0.276167, 0.0, 6.030706], [3.038167, 2.762, 6.030706], [0.0, 0.0, 0.0], [2.762, 2.762, 0.0], [0.0, 0.0, 4.020471], [2.762, 2.762, 4.020471], [2.762, 0.0, 2.010235], [0.0, 2.762, 2.010235], [2.762, 0.0, 6.030706], [0.0, 2.762, 6.030706]]}, "structure_after_relaxing_A": {"symbols": ["O", "O", "O", "O", "O", "O", "O", "O", "O", "O", "O", "O", "Ta", "Sb", "Sb", "Ta", "K", "K", "K", "K"], "cell": [[5.524, 0.0, 0.0], [0.0, 5.524, 0.0], [-0.000206, 0.0, 8.000584]], "positions": [[1.382159, 1.383961, 8.000215], [4.140122, 1.382276, 0.000379], [1.383673, 4.141724, 8.000205], [4.141635, 4.140039, 0.000369], [0.000403, -1.2e-05, 1.998149], [2.761494, 2.761988, 2.002143], [1.378019, 1.379724, 4.000671], [4.144262, 1.378039, 3.999923], [1.379532, 4.145961, 4.000661], [4.145775, 4.144276, 3.999913], [5.523391, 1.2e-05, 6.002435], [2.7623, 2.762012, 5.998441], [0.0, -0.0, 0.0], [2.762, 2.762, 0.0], [-0.000103, -0.0, 4.000292], [2.761897, 2.762, 4.000292], [2.762017, 2.9e-05, 2.000142], [-0.00012, 2.762029, 2.00015], [2.761777, -2.9e-05, 6.000442], [-8.6e-05, 2.761971, 6.000434]]}}, {"material": "KNbO₃", "is_an_ordered_model_of_an_alloy": false, "strains_along_the_cell_vectors_in_the_plane_percent": [-2.26, -2.26], "principal_strains_in_the_plane_percent": [-2.26, -2.26], "strain_along_the_growth_percent": 0.91, "mean_bonds_A": {"Nb–O": 1.974}, "mean_B_O_B_angles_degrees": {"in the plane": 179.7, "across the plane": 179.9}, "electronic_permittivity_r2scan": 5.63, "share_of_exact_exchange": 0.178, "orbitals_of_the_edges_r2scan": {"valence": {"O 2p": 0.999}, "conduction": {"Nb 4d": 1.0}}, "gap_eV": {"r²SCAN": 2.002, "HSE06": 2.894, "dielectric-dependent hybrid": 3.028, "that hybrid with spin–orbit coupling": 2.983}, "structure_before_relaxing_A": {"symbols": ["O", "O", "O", "O", "O", "O", "O", "O", "O", "O", "O", "O", "Nb", "Nb", "Nb", "Nb", "K", "K", "K", "K"], "cell": [[5.524, 0.0, 0.0], [0.0, 5.524, 0.0], [0.0, 0.0, 8.102603]], "positions": [[1.2429, 1.5191, -0.202594], [4.0049, 1.2429, 0.202594], [1.5191, 4.2811, -0.202594], [4.2811, 4.0049, 0.202594], [0.276161, 0.0, 2.025651], [2.485839, 2.762, 2.025651], [1.2429, 1.5191, 4.253895], [4.0049, 1.2429, 3.848708], [1.5191, 4.2811, 4.253895], [4.2811, 4.0049, 3.848708], [-0.276161, 0.0, 6.076952], [3.038161, 2.762, 6.076952], [0.0, 0.0, 0.0], [2.762, 2.762, 0.0], [0.0, 0.0, 4.051302], [2.762, 2.762, 4.051302], [2.762, 0.0, 2.025651], [0.0, 2.762, 2.025651], [2.762, 0.0, 6.076952], [0.0, 2.762, 6.076952]]}, "structure_after_relaxing_A": {"symbols": ["O", "O", "O", "O", "O", "O", "O", "O", "O", "O", "O", "O", "Nb", "Nb", "Nb", "Nb", "K", "K", "K", "K"], "cell": [[5.524, 0.0, 0.0], [0.0, 5.524, 0.0], [0.0, 0.0, 8.064634]], "positions": [[1.378053, 1.383935, 8.0637], [4.140053, 1.378065, 0.000934], [1.383947, 4.145935, 8.0637], [4.145947, 4.140065, 0.000934], [0.001094, 0.00026, 2.016159], [2.760906, 2.76226, 2.016159], [1.378053, 1.383935, 4.033251], [4.140053, 1.378065, 4.031383], [1.383947, 4.145935, 4.033251], [4.145947, 4.140065, 4.031383], [5.522906, -0.00026, 6.048476], [2.763094, 2.76174, 6.048476], [0.0, -0.0, 0.0], [2.762, 2.762, 0.0], [0.0, -0.0, 4.032317], [2.762, 2.762, 4.032317], [2.762119, 2.6e-05, 2.016159], [-0.000119, 2.762026, 2.016159], [2.761881, -2.6e-05, 6.048476], [0.000119, 2.761974, 6.048476]]}}], "superlattice": {"thicknesses_A": {"KNbO₃": 22.2, "KTa₀.₅Sb₀.₅O₃": 26.0}, "atoms_held": [1, 3, 6, 8, 11, 14, 17, 20, 23, 26, 29, 31, 34, 36, 39, 42, 45, 48, 51, 53, 56, 59, 63, 66, 70, 73, 76, 79, 82, 85, 89, 92, 95, 98, 102, 105, 108, 111, 115, 118], "structure_before_relaxing_A": {"symbols": ["O", "O", "O", "O", "O", "O", "O", "O", "O", "O", "O", "O", "O", "O", "O", "O", "O", "O", "O", "O", "O", "O", "O", "O", "O", "O", "O", "O", "O", "O", "O", "O", "O", "Nb", "Nb", "Nb", "Nb", "Nb", "Nb", "Nb", "Nb", "Nb", "Nb", "Nb", "K", "K", "K", "K", "K", "K", "K", "K", "K", "K", "K", "O", "O", "O", "O", "O", "O", "O", "O", "O", "O", "O", "O", "O", "O", "O", "O", "O", "O", "O", "O", "O", "O", "O", "O", "O", "O", "O", "O", "O", "O", "O", "O", "O", "O", "O", "O", "O", "O", "O", "Ta", "Ta", "Ta", "Sb", "Sb", "Sb", "Sb", "Sb", "Sb", "Sb", "Ta", "Ta", "Ta", "K", "K", "K", "K", "K", "K", "K", "K", "K", "K", "K", "K", "K"], "cell": [[5.524, 0.0, 0.0], [0.0, 5.524, 0.0], [-0.00067, 0.0, 48.179642]], "positions": [[1.377384, 1.383935, 48.178707], [1.378053, 1.383935, 8.0637], [1.378053, 1.383935, 16.128334], [4.140053, 1.378065, 8.065568], [4.140053, 1.378065, 16.130202], [1.383278, 4.145935, 48.178707], [1.383947, 4.145935, 8.0637], [1.383947, 4.145935, 16.128334], [4.145947, 4.140065, 8.065568], [4.145947, 4.140065, 16.130202], [0.001094, 0.00026, 2.016159], [0.001094, 0.00026, 10.080793], [0.001094, 0.00026, 18.145427], [2.760906, 2.76226, 2.016159], [2.760906, 2.76226, 10.080793], [2.760906, 2.76226, 18.145427], [1.378053, 1.383935, 4.033251], [1.378053, 1.383935, 12.097885], [1.378053, 1.383935, 20.162519], [4.140053, 1.378065, 4.031383], [4.140053, 1.378065, 12.096017], [4.140053, 1.378065, 20.160651], [1.383947, 4.145935, 4.033251], [1.383947, 4.145935, 12.097885], [1.383947, 4.145935, 20.162519], [4.145947, 4.140065, 4.031383], [4.145947, 4.140065, 12.096017], [4.145947, 4.140065, 20.160651], [5.522906, 5.52374, 6.048476], [5.522906, 5.52374, 14.11311], [2.763094, 2.76174, 6.048476], [2.763094, 2.76174, 14.11311], [2.763094, 2.76174, 22.177744], [0.0, 0.0, -0.0], [0.0, 0.0, 8.064634], [0.0, 0.0, 16.129268], [2.762, 2.762, 8.064634], [2.762, 2.762, 16.129268], [0.0, 0.0, 4.032317], [0.0, 0.0, 12.096951], [0.0, 0.0, 20.161585], [2.762, 2.762, 4.032317], [2.762, 2.762, 12.096951], [2.762, 2.762, 20.161585], [2.762119, 2.6e-05, 2.016159], [2.762119, 2.6e-05, 10.080793], [2.762119, 2.6e-05, 18.145427], [5.523881, 2.762026, 2.016159], [-0.000119, 2.762026, 10.080793], [-0.000119, 2.762026, 18.145427], [2.761881, 5.523974, 6.048476], [2.761881, 5.523974, 14.11311], [0.000119, 2.761974, 6.048476], [0.000119, 2.761974, 14.11311], [0.000119, 2.761974, 22.177744], [1.382313, 1.383961, 24.17752], [1.382107, 1.383961, 32.178105], [1.381901, 1.383961, 40.178688], [4.14007, 1.382276, 24.178268], [4.139864, 1.382276, 32.178852], [4.139658, 1.382276, 40.179436], [4.140122, 1.382276, 0.000379], [1.383827, 4.141724, 24.17751], [1.383621, 4.141724, 32.178094], [1.383415, 4.141724, 40.178678], [4.141583, 4.140039, 24.178258], [4.141377, 4.140039, 32.178842], [4.141171, 4.140039, 40.179426], [4.141635, 4.140039, 0.000369], [0.000351, 5.523988, 26.176038], [0.000145, 5.523988, 34.176622], [-6.1e-05, 5.523988, 42.177206], [2.761442, 2.761988, 26.180032], [2.761236, 2.761988, 34.180616], [2.76103, 2.761988, 42.1812], [1.377967, 1.379724, 28.17856], [1.377761, 1.379724, 36.179144], [1.377555, 1.379724, 44.179728], [4.14421, 1.378039, 28.177812], [4.144004, 1.378039, 36.178396], [4.143798, 1.378039, 44.17898], [1.37948, 4.145961, 28.17855], [1.379274, 4.145961, 36.179134], [1.379068, 4.145961, 44.179718], [4.145723, 4.144276, 28.177803], [4.145517, 4.144276, 36.178386], [4.145311, 4.144276, 44.17897], [5.523545, 1.2e-05, 22.17974], [5.523339, 1.2e-05, 30.180324], [5.523133, 1.2e-05, 38.180908], [5.522927, 1.2e-05, 46.181492], [2.762248, 2.762012, 30.17633], [2.762042, 2.762012, 38.176914], [2.761836, 2.762012, 46.177498], [-5.2e-05, 0.0, 24.17789], [-0.000258, 0.0, 32.178473], [-0.000464, 0.0, 40.179058], [2.761948, 2.762, 24.17789], [2.761742, 2.762, 32.178473], [2.761536, 2.762, 40.179058], [2.762, 2.762, 0.0], [-0.000155, 0.0, 28.178181], [-0.000361, 0.0, 36.178766], [-0.000567, 0.0, 44.17935], [2.761845, 2.762, 28.178181], [2.761639, 2.762, 36.178766], [2.761433, 2.762, 44.17935], [2.761965, 2.9e-05, 26.178032], [2.761759, 2.9e-05, 34.178616], [2.761553, 2.9e-05, 42.179199], [-0.000172, 2.762029, 26.178039], [-0.000378, 2.762029, 34.178624], [-0.000584, 2.762029, 42.179208], [2.761931, 5.523971, 22.177748], [2.761725, 5.523971, 30.178332], [2.761519, 5.523971, 38.178916], [2.761313, 5.523971, 46.1795], [-0.000138, 2.761971, 30.178323], [-0.000344, 2.761971, 38.178907], [-0.00055, 2.761971, 46.179492]]}, "structure_after_relaxing_A": {"symbols": ["O", "O", "O", "O", "O", "O", "O", "O", "O", "O", "O", "O", "O", "O", "O", "O", "O", "O", "O", "O", "O", "O", "O", "O", "O", "O", "O", "O", "O", "O", "O", "O", "O", "Nb", "Nb", "Nb", "Nb", "Nb", "Nb", "Nb", "Nb", "Nb", "Nb", "Nb", "K", "K", "K", "K", "K", "K", "K", "K", "K", "K", "K", "O", "O", "O", "O", "O", "O", "O", "O", "O", "O", "O", "O", "O", "O", "O", "O", "O", "O", "O", "O", "O", "O", "O", "O", "O", "O", "O", "O", "O", "O", "O", "O", "O", "O", "O", "O", "O", "O", "O", "Ta", "Ta", "Ta", "Sb", "Sb", "Sb", "Sb", "Sb", "Sb", "Sb", "Ta", "Ta", "Ta", "K", "K", "K", "K", "K", "K", "K", "K", "K", "K", "K", "K", "K"], "cell": [[5.524, 0.0, 0.0], [0.0, 5.524, 0.0], [-0.00067, 0.0, 48.179642]], "positions": [[1.380669, 1.381684, 48.195969], [1.378053, 1.383935, 8.0637], [1.382523, 1.380808, 16.128129], [4.140053, 1.378065, 8.065568], [4.142971, 1.382406, 16.128952], [1.380424, 4.14185, 48.195975], [1.383947, 4.145935, 8.0637], [1.380944, 4.141276, 16.128111], [4.145947, 4.140065, 8.065568], [4.141385, 4.142843, 16.128935], [-0.000158, -4.9e-05, 2.02035], [0.001094, 0.00026, 10.080793], [0.000145, -0.000191, 18.138495], [2.761488, 2.761955, 2.018326], [2.760906, 2.76226, 10.080793], [2.761714, 2.76184, 18.152168], [1.38117, 1.38, 4.039212], [1.378053, 1.383935, 12.097885], [1.380224, 1.380074, 20.151572], [4.143883, 1.381308, 4.038751], [4.140053, 1.378065, 12.096017], [4.143609, 1.380229, 20.151341], [1.379889, 4.142739, 4.039211], [1.383947, 4.145935, 12.097885], [1.380018, 4.143476, 20.151595], [4.142593, 4.143995, 4.038744], [4.145947, 4.140065, 12.096017], [4.143469, 4.143664, 20.151379], [5.523336, 5.524043, 6.053684], [5.522906, 5.52374, 14.11311], [2.76258, 2.76205, 6.040697], [2.763094, 2.76174, 14.11311], [2.761874, 2.761936, 22.169669], [-9.6e-05, -0.000136, 0.007584], [-0.0, 0.0, 8.064634], [-0.0001, -0.000173, 16.131832], [2.762, 2.762, 8.064634], [2.762035, 2.76183, 16.126201], [-0.000122, -1.2e-05, 4.031703], [0.0, 0.0, 12.096951], [-0.000167, -0.000133, 20.160555], [2.761966, 2.761995, 4.033117], [2.762, 2.762, 12.096951], [2.761812, 2.761862, 20.156973], [2.762036, -3.3e-05, 2.02714], [2.762119, 2.6e-05, 10.080793], [2.761847, -0.000184, 18.14259], [5.523869, 2.761917, 2.02715], [-0.000119, 2.762026, 10.080793], [-0.000143, 2.761809, 18.142597], [2.761945, 5.524057, 6.048992], [2.761881, 5.523974, 14.11311], [3.5e-05, 2.762062, 6.048993], [0.000119, 2.761974, 14.11311], [-0.000206, 2.761946, 22.158439], [1.382506, 1.381731, 24.170416], [1.382107, 1.383961, 32.178105], [1.382815, 1.382612, 40.180134], [4.14207, 1.382711, 24.170565], [4.139864, 1.382276, 32.178852], [4.140794, 1.383246, 40.180403], [4.141947, 1.381546, 0.016468], [1.381512, 4.141264, 24.170398], [1.383621, 4.141724, 32.178094], [1.382179, 4.140584, 40.180106], [4.141071, 4.142293, 24.170545], [4.141377, 4.140039, 32.178842], [4.140163, 4.141237, 40.180414], [4.141652, 4.142546, 0.016462], [-5.9e-05, 5.524014, 26.180928], [0.000145, 5.523988, 34.176622], [-0.000503, 5.523862, 42.179525], [2.761755, 2.762019, 26.174964], [2.761236, 2.761988, 34.180616], [2.761304, 2.761862, 42.184151], [1.379008, 1.379632, 28.178423], [1.377761, 1.379724, 36.179144], [1.379045, 1.379275, 44.183033], [4.144256, 1.379215, 28.178223], [4.144004, 1.378039, 36.178396], [4.143815, 1.379492, 44.182915], [1.379472, 4.144892, 28.178447], [1.379274, 4.145961, 36.179134], [1.378794, 4.144092, 44.183011], [4.144692, 4.144423, 28.178216], [4.145517, 4.144276, 36.178386], [4.143644, 4.144306, 44.182923], [5.523678, -2.7e-05, 22.171863], [5.523538, 2e-06, 30.18014], [5.523133, 1.2e-05, 38.180908], [5.523095, -0.000145, 46.180319], [2.762065, 2.762, 30.176225], [2.762042, 2.762012, 38.176914], [2.761113, 2.761862, 46.189108], [-0.000206, 8e-06, 24.178791], [-0.000258, 0.0, 32.178473], [-0.000551, -7.8e-05, 40.179778], [2.761793, 2.761997, 24.172048], [2.761742, 2.762, 32.178473], [2.761505, 2.76193, 40.180881], [2.761858, 2.761867, 0.014692], [-0.000161, 2.8e-05, 28.178728], [-0.000361, 0.0, 36.178766], [-0.000651, -0.000192, 44.181467], [2.761866, 2.762033, 28.177764], [2.761639, 2.762, 36.178766], [2.761323, 2.76181, 44.183896], [2.761824, 4.1e-05, 26.176479], [2.761759, 2.9e-05, 34.178616], [2.761465, -0.000141, 42.182213], [-0.000164, 2.762037, 26.176457], [-0.000378, 2.762029, 34.178624], [-0.000573, 2.761847, 42.182231], [2.761794, 5.52392, 22.158463], [2.761788, 5.524018, 30.178162], [2.761519, 5.523971, 38.178916], [2.761383, 5.523834, 46.190086], [-0.000182, 2.762019, 30.178156], [-0.000344, 2.761971, 38.178907], [-0.000785, 2.761788, 46.190094]]}}, "run_times": ["r²SCAN relaxation of a strained layer in the DFT code, 4 runs (20 atoms): 18 to 36 s each on 16 vCPUs (AMD EPYC).", "r²SCAN bands and permittivity of a strained layer in the DFT code, 2 runs (20 atoms): 71 to 104 s each on 16 vCPUs (AMD EPYC, Intel Xeon).", "r²SCAN, HSE06, dielectric-dependent hybrid and spin–orbit levels of a strained layer in the DFT code, 2 runs (20 atoms): 104 to 163 s each on 16 vCPUs (AMD EPYC).", "r²SCAN relaxation of the superlattice (120 atoms): 138 s on 16 vCPUs (AMD EPYC)."]}